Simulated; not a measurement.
{"formula": "Cd4Al6O12S", "space_group": "I-43m", "property": "infrared spectrum", "method": {"name": "r²SCAN, from the harmonic vibrations at Γ and the Born charges", "program": "dft", "known_error": "In our tests of r²SCAN on 200 measured infrared and Raman lines of 41 crystals, half of the frequencies were within 1.6% and nine in ten within 7%, soft ones worst, but no intensity was compared with a measurement."}, "notes": ["By symmetry, the optical modes are 3A1 + 5E, seen in Raman spectra alone; 10T2, seen in both Raman and infrared spectra; and 2A2 + 7T1, seen in neither.", "Only a few kinds of bond are examined in naming a mode's motion, so it may also stretch others.", "The lines are at their harmonic, transverse frequencies. Stability away from Γ wasn't calculated. Intensities are areas, averaged over directions and for a mole of the formula as it's written. A relative one has the largest as 100, and is null where symmetry forbids the line. Only the main shares of the kinetic energy are given.", "The remaining notes are on the crystal's structure and ground state.", "The gap in r²SCAN is typically 20 to 30% too narrow, by our tests."], "values": {"infrared_active_lines": 10, "strongest_line_cm-1": 819, "its_intensity_km_per_mol": 5611, "total_intensity_km_per_mol": 13295, "highest_polar_longitudinal_frequency_cm-1": 893, "lines": [{"frequency_cm-1": 81, "symmetry": "T1", "relative_intensity": null, "raman_active": false, "kinetic_energy": "Cd 79%"}, {"frequency_cm-1": 92, "symmetry": "T2", "relative_intensity": 0, "raman_active": true, "kinetic_energy": "Cd 87%"}, {"frequency_cm-1": 115, "symmetry": "E", "relative_intensity": null, "raman_active": true, "kinetic_energy": "Cd 97%"}, {"frequency_cm-1": 121, "symmetry": "T2", "relative_intensity": 7, "raman_active": true, "kinetic_energy": "O 54%, Cd 26%, Al 20%"}, {"frequency_cm-1": 139, "symmetry": "A1", "relative_intensity": null, "raman_active": true, "kinetic_energy": "Cd 95%"}, {"frequency_cm-1": 166, "symmetry": "T1", "relative_intensity": null, "raman_active": false, "kinetic_energy": "O 73%, Al 17%"}, {"frequency_cm-1": 172, "symmetry": "A2", "relative_intensity": null, "raman_active": false, "kinetic_energy": "Al 71%, O 29%"}, {"frequency_cm-1": 197, "symmetry": "T2", "relative_intensity": 5, "raman_active": true, "kinetic_energy": "O 76%"}, {"frequency_cm-1": 260, "symmetry": "E", "relative_intensity": null, "raman_active": true, "kinetic_energy": "O 85%"}, {"frequency_cm-1": 261, "symmetry": "T2", "relative_intensity": 9, "raman_active": true, "kinetic_energy": "S 87%"}, {"frequency_cm-1": 263, "symmetry": "A1", "relative_intensity": null, "raman_active": true, "kinetic_energy": "O 96%"}, {"frequency_cm-1": 265, "symmetry": "T1", "relative_intensity": null, "raman_active": false, "kinetic_energy": "O 47%, Al 47%"}, {"frequency_cm-1": 301, "symmetry": "T2", "relative_intensity": 2, "raman_active": true, "kinetic_energy": "O 74%, Al 18%"}, {"frequency_cm-1": 371, "symmetry": "T1", "relative_intensity": null, "raman_active": false, "kinetic_energy": "Al 55%, O 40%"}, {"frequency_cm-1": 421, "symmetry": "T2", "relative_intensity": 30, "raman_active": true, "kinetic_energy": "O 51%, Al 46%"}, {"frequency_cm-1": 430, "symmetry": "T2", "relative_intensity": 0, "raman_active": true, "kinetic_energy": "O 53%, Al 44%"}, {"frequency_cm-1": 471, "symmetry": "E", "relative_intensity": null, "raman_active": true, "kinetic_energy": "O 59%, Al 39%"}, {"frequency_cm-1": 572, "symmetry": "T1", "relative_intensity": null, "raman_active": false, "kinetic_energy": "O 74%, Al 26%"}, {"frequency_cm-1": 572, "symmetry": "A1", "relative_intensity": null, "raman_active": true, "kinetic_energy": "O 98%"}, {"frequency_cm-1": 598, "symmetry": "E", "relative_intensity": null, "raman_active": true, "kinetic_energy": "O 70%, Al 29%", "motion": "stretches Al–O"}, {"frequency_cm-1": 672, "symmetry": "T2", "relative_intensity": 52, "raman_active": true, "kinetic_energy": "Al 62%, O 38%", "motion": "stretches Al–O"}, {"frequency_cm-1": 711, "symmetry": "T2", "relative_intensity": 30, "raman_active": true, "kinetic_energy": "Al 52%, O 48%", "motion": "stretches Al–O"}, {"frequency_cm-1": 797, "symmetry": "A2", "relative_intensity": null, "raman_active": false, "kinetic_energy": "O 71%, Al 29%", "motion": "stretches Al–O"}, {"frequency_cm-1": 819, "symmetry": "T2", "relative_intensity": 100, "raman_active": true, "kinetic_energy": "O 72%, Al 28%", "motion": "stretches Al–O"}, {"frequency_cm-1": 829, "symmetry": "T1", "relative_intensity": null, "raman_active": false, "kinetic_energy": "O 72%, Al 28%", "motion": "stretches Al–O"}, {"frequency_cm-1": 847, "symmetry": "E", "relative_intensity": null, "raman_active": true, "kinetic_energy": "O 84%, Al 16%", "motion": "stretches Al–O"}, {"frequency_cm-1": 864, "symmetry": "T1", "relative_intensity": null, "raman_active": false, "kinetic_energy": "O 79%, Al 21%", "motion": "stretches Al–O"}]}, "structure": {"cell": {"a": 8.843}, "sites": [["Cd", "8c", 0.1659, 0.1659, 0.1659], ["Al", "12d", 0.25, 0.5, 0], ["O", "24g", 0.1404, 0.1404, 0.4126], ["S", "2a", 0, 0, 0]], "relaxed_in": "r²SCAN", "starting_structure": "a calculated one from the Materials Project"}, "ground_state": {"method": "r²SCAN", "program": "dft", "energy_above_hull_meV_per_atom": 0, "magnetic_order": "none"}, "notes_on_the_results": {"notes": ["The Born charges, as means over directions and each element's atoms, are 2.19 for Cd, 2.57 for Al, −1.89 for O and −1.50 for S. A line's dipole needn't follow from the mean Born charges, since their principal values run from −2.23 to −1.28 for O. A flat surface's strongest phonon polariton, at which the permittivity is −1, lies at 872 cm⁻¹."]}, "run_times": {"this_property": ["r²SCAN DFPT Γ-point phonons, permittivity and Born charges with their ground state (23 atoms, 3×3×3 k-mesh, further k-points of its own for the field's response): 44 s on 16 vCPUs (AMD EPYC)."]}}